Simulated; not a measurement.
{"formula": "K3Pb2ZrS6", "space_group": "C2/m", "property": "relaxed structure and formation energy", "method": {"name": "r²SCAN+rVV10", "program": "dft"}, "notes": ["A learned potential took the relaxation's first steps, and DFT finished it. No distortion of lower symmetry was looked for, except any that an order of spins or orbitals brings, so the crystal may be unstable against one.", "The values with spin–orbit coupling rest on a further run, with no atom moved. All the others leave it out. In our tests on four compounds of Pb, formation energies lay 0.12 eV per atom below measured enthalpies on average without the coupling, and 0.03 below with it.", "The hull is built from a list of measured and predicted phases of these elements, in the same method. Most of those were relaxed by a learned potential and then loosely by DFT, which in a few left the potential's cell as it was.", "In our tests the cohesive energies of 22 transition metals missed by 0.4 eV per atom on average, and a compound carries its elements' errors in proportion.", "Without spin–orbit coupling, which lowers free atoms of Tl, Pb, Bi and Po, the cohesive energy is too high.", "The states at the Fermi level are averaged over about 0.1 eV.", "A label such as K1 counts that element's sites, in the structure's order.", "The formation energy is relative to bcc K, fcc Pb, ω-Zr (lower in r²SCAN+rVV10 than its usual form) and orthorhombic S₈.", "Our list of phases has no other structure of this formula, so none was compared."], "structure": {"cell": {"a": 7.055, "b": 12.206, "c": 7.585, "beta": 108.1}, "sites": [["K", "2a", 0, 0, 0], ["K", "4g", 0, 0.3246, 0], ["Pb", "4h", 0, 0.1654, 0.5], ["Zr", "2d", 0, 0.5, 0.5], ["S", "4i", 0.2685, 0, 0.7082], ["S", "8j", 0.2197, 0.3487, 0.7056]], "relaxed_in": "r²SCAN+rVV10", "before_relaxation": {"source": "a calculated one from the Alexandria database", "space_group": "C2/m", "cell": {"a": 7.142, "b": 12.365, "c": 7.69, "beta": 108.15}, "sites": [["K", "2a", 0, 0, 0], ["K", "4g", 0, 0.3268, 0], ["Pb", "4h", 0, 0.1658, 0.5], ["Zr", "2d", 0, 0.5, 0.5], ["S", "4i", 0.2682, 0, 0.7047], ["S", "8j", 0.2188, 0.3491, 0.7038]]}}, "values": {"formation_energy_eV_per_atom": -1.279, "energy_above_hull_meV_per_atom": 5, "cohesive_energy_eV_per_atom": 4.06, "band_gap_eV": 0.0, "states_at_fermi_level_per_eV_per_atom": 0.39, "unenhanced_sommerfeld_coefficient_mJ_per_K2_per_mol_of_atoms": 0.93, "density_g_per_cm3": 4.36, "volume_Å3_per_atom": 25.87, "magnetic_order": "none", "formation_energy_with_spin_orbit_eV_per_atom": -1.239, "band_gap_with_spin_orbit_eV": 0.0, "states_at_fermi_level_with_spin_orbit_per_eV_per_atom": 0.39, "dimensions_of_bonding": 3, "is_polar": false, "nearest_neighbours_Å": {"Zr–S": 2.6, "Pb–S": 2.88, "K–S": 3.09}, "neighbours": {"K1": "6 S (4 at 3.09 and 2 at 3.33 Å) [KS₆ octahedron, angles 73 to 107°]", "K2": "6 S (2 at 3.10, 2 at 3.15 and 2 at 3.26 Å) [KS₆ octahedron, angles 72 to 103°]", "Pb": "6 S (4 at 2.88 and 2 at 2.89 Å) [PbS₆ octahedron, angles 78 to 96°]", "Zr": "6 S at 2.60 Å [ZrS₆ octahedron]", "S1": "1 Zr at 2.60 Å, 2 Pb at 2.88 Å and 3 K (2 at 3.15 and 1 at 3.33 Å)", "S2": "1 Zr at 2.60 Å, 2 Pb at 2.88 and 2.89 Å and 3 K (1 at 3.09, 1 at 3.10 and 1 at 3.26 Å)"}, "shortest_distances_of_other_pairs_Å": {"K–K": 3.96}, "lowest_mixture_of_other_formulas": [{"formula": "K2ZrS3", "space_group": "C2/m", "share_of_atoms": 0.5, "formation_energy_eV_per_atom": -1.74, "structure_is_by_analogy": true}, {"formula": "PbS", "space_group": "Fm-3m", "share_of_atoms": 0.25, "formation_energy_eV_per_atom": -0.671, "structure_is_from": "the Materials Project"}, {"formula": "K2Pb2S3", "space_group": "Fdd2", "share_of_atoms": 0.146, "formation_energy_eV_per_atom": -0.993, "structure_is_from": "our own calculations"}, {"formula": "K2S3", "space_group": "Cmc2_1", "share_of_atoms": 0.104, "formation_energy_eV_per_atom": -0.972, "structure_is_from": "the Materials Project"}], "energy_above_that_mixture_meV_per_atom": 5}, "notes_on_the_results": {"notes": ["Through its 6 S, Pb shares edges with 3 Pb and 3 Zr. Through its 6 S, Zr shares edges with 6 Pb. That count leaves out K.", "The relaxed crystal is itself among the listed phases, one from Alexandria.", "No lower state came from starting with parallel spins.", "Its Fermi level lies about 0.3 eV below a gap of about 2.0 eV, with 1 hole between them for every 12 atoms."], "on_the_method": {"known_error": "On compounds with a large volume per atom in our tests, it missed measured formation enthalpies by 0.06 eV per atom and volumes by 1.7% on average. Its competing phases and elements may have used any of our builds. Put on one zero, their energies agreed within 0.13 meV per atom in nine of ten, but about one magnetic run in fifty ended in another state."}}, "run_times": {"relaxation_and_ground_state": ["The learned potential PET-MAD, first guess at the structure, which DFT may not use (12 atoms): 14 s on 4 vCPUs (AMD EPYC).", "r²SCAN+rVV10 single point (12 atoms, 30 k-points, spin-polarised): 46 s on 4 vCPUs (Intel Xeon).", "r²SCAN+rVV10 single point, 4 runs (12 atoms): from 10 s (5×5×5 k-mesh, light settings) to 16 s (294 k-points) on 16 vCPUs (Intel Xeon), summing to 50 s.", "r²SCAN+rVV10 relaxation (12 atoms, 135 k-points, 5 steps): 17 s on 16 vCPUs (Intel Xeon).", "r²SCAN+rVV10 single point with band energies (12 atoms, 160 k-points, bands at 226 k-points): 31 s on 16 vCPUs (Intel Xeon).", "r²SCAN+rVV10 single point with density of states (12 atoms, 63 k-points, 504-point k-mesh for the density of states): 11 s on 16 vCPUs (Intel Xeon).", "r²SCAN+rVV10+SOC single point with density of states (12 atoms, 63 k-points, 504-point k-mesh for the density of states): 40 s on 16 vCPUs (Intel Xeon).", "Together these used 44 vCPU-minutes."]}}